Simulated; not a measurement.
{"formula": "Mg3HgPo4", "space_group": "P-43m", "property": "orbital make-up of the electronic states", "method": {"name": "r²SCAN+rVV10, with Löwdin's projections of the states", "program": "our DFT code", "known_error": "In our tests on 61 crystals, our DFT code and VASP agreed within 0.05 eV on a centre and 1 point on a share nine times in ten, but another choice of orbitals often changes a share by 10 to 60% of itself, and typically moves a centre by 0.1 eV, or by 0.3 for an early metal's d and 0.7 for a metal's p."}, "notes": ["Our DFT code projects the states on free atoms' orbitals, made orthogonal by Löwdin's method, and our own script averages over energy, so counts and shares are approximate.", "A shell's centre is the mean energy of the middle 80% of its filled states, over all its element's atoms, and its marks are the means around their 10% and 90% points. Its count includes its share of the bonds, so a formally empty shell has one too.", "Energies are from the valence-band top, and states are counted down to −17 eV. A shell may have gaps between its marks, so its centre is a mean and needn't be a level. Weight in a distant band can pull a mark far out, and the centre too.", "The shares of the highest filled and the lowest empty state are means over any states that are degenerate with them. Those within 0.3 eV can differ, since a flatter band nearby can outweigh that state.", "These states are calculated without spin–orbit coupling, which would split Hg 5d and Po 6p, and could mix or swap the make-up of the band edges.", "The remaining notes are on the crystal's structure and ground state.", "Nearly all the compounds of Po from which the hull is built are copies of like elements' compounds, so a missing competing phase is likelier than usual.", "Without spin–orbit coupling, the gap in r²SCAN+rVV10 of a compound of Pb, Bi or Po can be far wider than the real one, as it is in PbTe and Bi₂Te₃.", "With spin–orbit coupling a gap in r²SCAN+rVV10 is usually too narrow, so it needn't be nearer the real one than the gap without."], "caution": "Some of these results are doubtful; see the notes after them.", "values": {"filled_shells": {"Hg 5d": {"electrons_per_atom": 10.0, "centre_eV": -6.41, "lower_mark_eV": -6.5, "upper_mark_eV": -6.2}, "Po 6p": {"electrons_per_atom": 5.2, "centre_eV": -1.63, "lower_mark_eV": -3.5, "upper_mark_eV": -0.5}}, "shares_within_0.3_eV_of_the_valence_band_top_percent": {"Po 6p": 94, "Hg 5d": 2, "the rest": 4}, "shares_within_0.3_eV_of_the_conduction_band_bottom_percent": {"Po 6p": 26, "the rest": 74}, "shares_of_the_highest_filled_state_percent": {"Po 6p": 95, "Hg 5d": 3, "the rest": 3}, "shares_of_the_lowest_empty_state_percent": {"Po 6p": 16, "the rest": 84}}, "structure": {"cell": {"a": 6.653}, "sites": [["Mg", "3c", 0, 0.5, 0.5], ["Hg", "1a", 0, 0, 0], ["Po", "4e", 0.2539, 0.2539, 0.2539]], "relaxed_in": "r²SCAN+rVV10", "starting_structure": "a guess, made by putting other elements into another crystal's structure, with its cell estimated from like compounds, by learned potentials and a fit to DFT's volumes"}, "ground_state": {"method": "r²SCAN+rVV10", "program": "our DFT code", "energy_above_hull_meV_per_atom": 21, "magnetic_order": "none"}, "notes_on_the_results": {"notes": ["At the conduction-band bottom the band is so light that few k-points lie near it, so the shares within 0.3 eV of it may be off by 10 points.", "The rest of the states lies in shells that aren't named, such as most elements' outer s, or in no orbital, as between the atoms. At the conduction-band bottom it is so large that the named shells are a poor description. Most metals' empty p shells aren't projected on, so their neighbours' counts and shares take in part of that weight."]}, "run_times": {"this_property": ["Our DFT code, r²SCAN+rVV10 single point with density of states (8 atoms, 5×5×5 k-mesh, 9×9×9 k-mesh for the density of states): 16 s on 16 vCPUs (Intel Xeon)."]}}